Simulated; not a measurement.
{"formula": "BaSb2F12", "space_group": "P-1", "property": "electronic permittivity and Born charges", "method": {"name": "HSE06 perturbation theory, with the ions held, on the structure from r²SCAN+rVV10", "program": "dft", "known_error": "In our tests of HSE06 on 19 crystals without moments, the electronic permittivity was typically 2% from the measured one, and at worst 35% too low."}, "notes": ["The indices and the reflectance, at normal incidence, hold well below the gap and above the vibrations, and the polarisability is by Clausius and Mossotti's relation. A single permittivity is a mean over directions, and the single index and the reflectance follow from the mean electronic permittivity. The principal indices are listed lowest first, and the birefringence is their spread.", "Tensors have x along a and y in the plane of a and b, and a Born tensor is that of the atom at its site's listed position, with a row for each direction of the field. An element's sites are numbered in the structure's order.", "The structure's stability wasn't tested in HSE06.", "The values leave out spin–orbit coupling.", "The remaining notes are on the crystal's structure and ground state.", "The gap of a halide in r²SCAN+rVV10 is typically 25 to 35% too narrow, by our tests."], "structure": {"cell": {"a": 4.916, "b": 4.924, "c": 8.864, "alpha": 101.96, "beta": 91.98, "gamma": 96.94}, "sites": [["Ba", "1a", 0, 0, 0], ["Sb", "2i", 0.4023, 0.3105, 0.7181], ["F", "2i", 0.1253, 0.4637, 0.8501], ["F", "2i", 0.1724, 0.9657, 0.7027], ["F", "2i", 0.2405, 0.4017, 0.547], ["F", "2i", 0.3116, 0.8524, 0.3812], ["F", "2i", 0.3781, 0.336, 0.2176], ["F", "2i", 0.4593, 0.7797, 0.092]], "relaxed_in": "r²SCAN+rVV10", "starting_structure": "a calculated one from the Materials Project"}, "values": {"electronic_permittivity": 2.16, "refractive_index": 1.47, "principal_refractive_indices": [1.463, 1.467, 1.483], "birefringence": 0.021, "reflectance_below_the_gap": 0.036, "electronic_polarisability_Å3_per_formula_unit": 13.9, "electronic_permittivity_tensor": [[2.16, 0.01, -0.02], [0.01, 2.17, -0.02], [-0.02, -0.02, 2.17]], "born_charges_e": [{"site": "Ba", "mean": 2.7, "tensor": [[2.77, 0, -0.06], [0.1, 2.71, -0.03], [0.04, -0.05, 2.62]]}, {"site": "Sb", "mean": 4.19, "tensor": [[4.09, 0.1, -0.08], [0.02, 4.21, -0.08], [-0.18, -0.05, 4.28]]}, {"site": "F1", "mean": -1.03, "tensor": [[-1.12, 0.15, 0.39], [0.17, -1.01, -0.11], [0.34, -0.1, -0.97]]}, {"site": "F2", "mean": -0.91, "tensor": [[-0.82, -0.25, 0.14], [-0.24, -1.09, 0.12], [0.11, 0.06, -0.84]]}, {"site": "F3", "mean": -0.79, "tensor": [[-0.67, 0.06, -0.1], [0.06, -0.71, 0.17], [-0.11, 0.2, -0.99]]}, {"site": "F4", "mean": -0.81, "tensor": [[-0.94, 0.13, 0.15], [0.12, -0.67, -0.08], [0.2, -0.1, -0.83]]}, {"site": "F5", "mean": -0.97, "tensor": [[-0.88, -0.31, -0.23], [-0.33, -1.21, -0.29], [-0.18, -0.27, -0.84]]}, {"site": "F6", "mean": -1.02, "tensor": [[-1.05, 0.13, -0.24], [0.14, -0.89, 0.29], [-0.2, 0.29, -1.13]]}]}, "ground_state": {"method": "r²SCAN+rVV10", "program": "dft", "energy_above_hull_meV_per_atom": 0, "magnetic_order": "none"}, "notes_on_the_results": {"notes": ["Light that passes straight through the layers has indices of 1.467 and 1.474, which differ by 0.007.", "The remaining notes are on the crystal's structure and ground state.", "The crystal's relaxation began in space group P1 with 15 atoms in the primitive cell, and ended within 0.03 Å of the higher symmetry of space group P-1."]}, "run_times": {"this_property": ["HSE06 single point (15 atoms, 12 k-points): 10 s on 16 vCPUs (AMD EPYC).", "HSE06 DFPT permittivity and Born charges with their ground state (15 atoms, 12 k-points): 2.2 min on 16 vCPUs (AMD EPYC).", "Together these used 38 vCPU-minutes."]}}